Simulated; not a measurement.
{"formula": "Zn(NO3)2", "space_group": "R3", "property": "refractive index and optical absorption", "method": {"name": "r²SCAN+rVV10 by independent particles, moved to HSE06's gap, without excitons, local fields, phonons or spin–orbit coupling", "program": "dft", "known_error": "In our tests on 54 crystals with direct gaps over 1.2 eV, it missed the refractive index measured below the gap by 3% on average, while Abbe numbers were about a quarter too high, and absorption near the edge was often only half the measured."}, "notes": ["Local fields would lower the index and the absorption most for light polarised perpendicular to its layers. In our tests on four layered semiconductors, that index less the one within the layers was 0.2 to 0.6 too high, so a large birefringence may be half the real one, and a small one many times too small or of the wrong sign.", "The onsets share the error of HSE06's gap. In our tests on 31 oxides and halides of Zn, Cd, Ga, In, Ge, Sn or Sb, HSE06's gap was nearly always narrower than the measured one, by 0.55 eV on average.", "Coordinates of k are in the reciprocal axes of the conventional cell.", "The remaining notes are on the crystal's structure and ground state.", "The gap of an oxide of Zn, Cd, In or tetravalent Sn in r²SCAN+rVV10 is often half the real one."], "caution": "The crystal's structure or ground state is in some doubt; see the notes after the results.", "values": {"refractive_index_at_long_wavelengths": 1.76, "electronic_permittivity": 3.1, "refractive_index_at_589_nm": 1.79, "refractive_index_at_589_nm_by_polarisation": {"across c": 1.92, "along c": 1.5}, "birefringence_at_long_wavelengths": 0.389, "birefringence_at_589_nm": 0.421, "abbe_number": 32, "onset_of_direct_absorption_at_1_per_μm_eV": 4.63, "onset_above_band_gap_eV": 1.11, "onset_of_direct_absorption_at_10_per_μm_eV": 4.67, "direct_absorption_at_589_nm_per_μm": 0, "efficiency_of_an_ideal_solar_cell_0.5_μm_thick_by_direct_absorption_percent": 0.0}, "structure": {"cell": {"a": 4.59, "c": 15.607}, "sites": [["Zn", "3a", 0, 0, 0], ["N", "3a", 0, 0, 0.251], ["N", "3a", 0, 0, 0.4169], ["O", "9b", 0.0621, 0.6703, 0.9181], ["O", "9b", 0.0622, 0.3916, 0.083]], "relaxed_in": "r²SCAN+rVV10", "starting_structure": "a calculated one from the Alexandria database"}, "ground_state": {"method": "r²SCAN+rVV10", "program": "dft", "energy_above_hull_meV_per_atom": 67, "magnetic_order": "none"}, "notes_on_the_results": {"notes": ["Every transition is moved up by 1.43 eV, which makes the least direct gap 4.63 eV, as in HSE06. The band gap in HSE06 is 3.52 eV, and without phonons nothing is absorbed between the two.", "The transition across r²SCAN+rVV10's least direct gap, at a point near k = (0.12, 0.1, 1.19), is weak: its Kane energy 2|p|²/m is 0.03 eV, as a mean over polarisations (0.00 across c and 0.08 along c). The first transition at that point whose mean Kane energy is 1 eV or more lies 1.84 eV higher. But absorption is strong just above that gap, so the transition across the least direct gap doesn't describe the edge.", "Up to 12 eV, the mean ε₂, smoothed by 0.1 eV, has peaks of 8.0 at 6.9 eV, 1.5 at 9.0 eV, 1.2 at 10.2 eV and 1.1 at 11.4 eV.", "The remaining notes are on the crystal's structure and ground state.", "The crystal lies 67 meV per atom above another structure of this formula, one built by analogy with a form of CoN₂O₆, in space group R-3."]}, "run_times": {"this_property": ["HSE06 single point with band energies (9 atoms, 100 k-points, bands at 5 k-points): 16 s on 16 vCPUs (AMD EPYC).", "r²SCAN+rVV10 single point with independent-particle optics (9 atoms, 196 k-points, 53 bands, k·p interpolation between the k-points): 20 s on 4 vCPUs (Intel Xeon).", "r²SCAN+rVV10 single point with independent-particle optics (9 atoms, 196 k-points, 1 k-point for the optics, 14 empty bands): 22 s on 4 vCPUs (Intel Xeon).", "Together these used 7.1 vCPU-minutes."]}}